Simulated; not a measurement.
{"material": "amorphous Hf₀.₇Sr₀.₃O₁.₇ on SiGe", "family": "amorphous insulators on silicon, germanium and other cubic channels", "design": {"channel": "SiGe", "host": "Hf", "guest": "Sr", "share": 0.3, "nitrogen": 0}, "what": "one cell of amorphous Hf₀.₇Sr₀.₃O₁.₇", "formula": "Hf26Sr11O63", "method": "Quenched from the melt with the learned potential PET-MAD, which also gave the vibrations, and relaxed with its cell in r²SCAN (our DFT code). The gap with vibrations is from one snapshot, so its difference from the gap at rest is noisy. A gap is at Γ. It passes over one filled level for every 20 anions, and up to as many empty ones that are spread over fewer than ten atoms. The optical permittivity is from r²SCAN in VASP.", "check_against_measurements": {"summary": "This method failed its check, against internal photoemission from one group on 12 channels and photoemission from seven groups on silicon. Between channels, a change in the insulator's conduction edge over the channel's valence edge was 0.68 eV off (root mean square), where 0.5 was allowed and predicting no change gives 0.70. A change of insulator was 0.69 eV off for electrons, against 0.64, and 0.87 for holes, against 0.92. Without silica, both were about twice as far off as predicting no change. Against internal photoemission, the conduction edges of insulators other than silica lay 0.5 eV too low on silicon, on average, and 0.5 eV too high on germanium. Barriers for holes were 0.7 eV too high on average, and Al₂O₃'s and HfO₂'s on silicon 0.9 to 2.3 eV too high. Nine of the alloy channels weren't compared, SiGe among them. The channel's gap, which the barrier for electrons subtracts, is unchecked, as are the density, the permittivity and the bonds.", "properties": {}}, "caveats": ["By our own rule, a cell is partly crystallised if its cations' strongest Bragg peak is over half a perfect crystal's. Glassy ones have 0.15 to 0.4 of it, and some lie between.", "The hybrid's gaps of these glasses can miss those of real films by about 2 eV either way. Silica's is 9.9 eV against a measured 8.9 (Afanas'ev and Stesmans, 2000)."], "quench_ps": 13.8, "partly_crystallised": false, "density_g_cm3": 7.259, "optical_permittivity_zz": 3.57, "gap_ev": {"r2scan": 4.339, "hse06": 5.358, "dielectric_dependent_pbe0": 6.378, "dielectric_dependent_pbe0_with_vibrations": 5.925}, "cations": {"Hf": {"anions_around": 6.038, "median_bond_angstrom": 2.092}, "Sr": {"anions_around": 6.818, "median_bond_angstrom": 2.648}}, "largest_force_left_ev_angstrom": 0.02, "structure_from_learned_potential": {"lattice_angstrom": [[11.461, 0.0, 0.0], [0.0, 11.461, 0.0], [0.0, 0.0, 11.461]], "sites_fractional": [["Sr", 0.5495, 0.2685, 0.1835], ["Sr", 0.0768, 0.95, 0.9395], ["O", 0.115, 0.288, 0.848], ["Hf", 0.4952, 0.7492, 0.467], ["Hf", 0.7995, 0.3918, 0.2667], ["O", 0.9058, 0.1413, 0.5888], ["Sr", 0.708, 0.2074, 0.5138], ["Hf", 0.3653, 0.0394, 0.1262], ["O", 0.2172, 0.4163, 0.1281], ["O", 0.8936, 0.9951, 0.0565], ["Hf", 0.6125, 0.5845, 0.1984], ["O", 0.6948, 0.9306, 0.9828], ["O", 0.7132, 0.4881, 0.8795], ["Hf", 0.5626, 0.8802, 0.2313], ["O", 0.112, 0.9813, 0.4088], ["O", 0.4296, 0.1293, 0.7656], ["O", 0.8525, 0.4243, 0.4297], ["Sr", 0.2934, 0.2702, 0.705], ["O", 0.6896, 0.7422, 0.4769], ["O", 0.655, 0.7272, 0.0922], ["Hf", 0.7802, 0.0791, 0.9269], ["Hf", 0.0687, 0.4562, 0.7888], ["O", 0.4431, 0.6873, 0.8971], ["O", 0.1316, 0.6484, 0.5136], ["O", 0.3343, 0.6395, 0.694], ["O", 0.9443, 0.3486, 0.6942], ["O", 0.7658, 0.6115, 0.295], ["O", 0.3216, 0.9237, 0.644], ["Hf", 0.19, 0.1016, 0.3068], ["O", 0.433, 0.1628, 0.0232], ["Sr", 0.0251, 0.3287, 0.4964], ["O", 0.5264, 0.0889, 0.5463], ["Hf", 0.8866, 0.971, 0.6218], ["O", 0.2794, 0.1235, 0.4707], ["Hf", 0.2776, 0.5562, 0.5564], ["Hf", 0.3451, 0.7948, 0.775], ["Hf", 0.4422, 0.0835, 0.3912], ["Sr", 0.351, 0.5075, 0.9567], ["O", 0.3998, 0.419, 0.6064], ["Hf", 0.8317, 0.7737, 0.3577], ["O", 0.6466, 0.3977, 0.5616], ["O", 0.895, 0.2263, 0.9233], ["Sr", 0.8927, 0.0592, 0.2813], ["Hf", 0.5314, 0.0038, 0.694], ["Hf", 0.4959, 0.4065, 0.4635], ["Hf", 0.8267, 0.6157, 0.8327], ["O", 0.2082, 0.6493, 0.1965], ["O", 0.1621, 0.439, 0.6348], ["O", 0.1862, 0.0589, 0.113], ["O", 0.1281, 0.1245, 0.6802], ["O", 0.4756, 0.9083, 0.8393], ["O", 0.5232, 0.8138, 0.6365], ["O", 0.7623, 0.2294, 0.2907], ["O", 0.6754, 0.7302, 0.8286], ["O", 0.2106, 0.8259, 0.8649], ["O", 0.4596, 0.8862, 0.0855], ["O", 0.517, 0.9129, 0.3984], ["Hf", 0.0036, 0.7141, 0.6043], ["Hf", 0.6974, 0.7766, 0.655], ["O", 0.3266, 0.4614, 0.3979], ["O", 0.3199, 0.9609, 0.2862], ["Sr", 0.046, 0.5902, 0.0687], ["O", 0.5435, 0.5822, 0.5058], ["O", 0.907, 0.0336, 0.8034], ["O", 0.9287, 0.4817, 0.9137], ["O", 0.65, 0.1009, 0.803], ["Sr", 0.0878, 0.2683, 0.0743], ["O", 0.8984, 0.663, 0.4786], ["O", 0.8705, 0.9185, 0.4519], ["O", 0.5262, 0.7129, 0.2885], ["O", 0.6249, 0.4531, 0.3323], ["O", 0.3363, 0.6979, 0.4506], ["O", 0.055, 0.207, 0.2967], ["O", 0.0549, 0.8878, 0.6184], ["O", 0.6945, 0.4389, 0.1197], ["O", 0.5295, 0.0567, 0.2277], ["O", 0.4625, 0.3618, 0.8524], ["O", 0.9139, 0.3894, 0.1318], ["Hf", 0.5595, 0.8031, 0.9497], ["Hf", 0.8186, 0.834, 0.0817], ["O", 0.342, 0.1778, 0.2491], ["O", 0.8893, 0.7234, 0.9661], ["O", 0.7457, 0.5988, 0.6585], ["O", 0.7095, 0.9559, 0.6418], ["Hf", 0.5238, 0.2083, 0.8869], ["O", 0.9794, 0.6034, 0.7326], ["Hf", 0.7295, 0.5464, 0.4864], ["Hf", 0.1863, 0.0024, 0.5742], ["Sr", 0.1847, 0.7908, 0.3393], ["Hf", 0.3005, 0.5148, 0.2333], ["O", 0.4552, 0.5123, 0.1526], ["O", 0.7361, 0.8888, 0.2429], ["O", 0.6818, 0.2269, 0.9906], ["O", 0.5141, 0.2483, 0.394], ["Hf", 0.984, 0.2, 0.7608], ["O", 0.8668, 0.8005, 0.6979], ["O", 0.1623, 0.537, 0.9024], ["Sr", 0.5477, 0.5199, 0.7339], ["Hf", 0.8, 0.3764, 0.9841], ["O", 0.9366, 0.7886, 0.2139]]}, "structure_after_r2scan": {"lattice_angstrom": [[11.819, 0.318, 0.114], [0.318, 11.13, -0.002], [0.114, -0.002, 11.508]], "sites_fractional": [["Sr", 0.5613, 0.2695, 0.186], ["Sr", 0.0281, 0.8473, 0.8576], ["O", 0.1214, 0.2909, 0.8546], ["Hf", 0.4978, 0.76, 0.4724], ["Hf", 0.7973, 0.3879, 0.2639], ["O", 0.8925, 0.1193, 0.5173], ["Sr", 0.6967, 0.1983, 0.4968], ["Hf", 0.3732, 0.052, 0.1326], ["O", 0.2009, 0.4018, 0.1295], ["O", 0.8997, 0.9736, 0.027], ["Hf", 0.6008, 0.5806, 0.1993], ["O", 0.6912, 0.9398, 0.9924], ["O", 0.7177, 0.4892, 0.876], ["Hf", 0.5726, 0.884, 0.2321], ["O", 0.1193, 0.9762, 0.4041], ["O", 0.4361, 0.1497, 0.7767], ["O", 0.8358, 0.3983, 0.4318], ["Sr", 0.2942, 0.2561, 0.6751], ["O", 0.6936, 0.7397, 0.4741], ["O", 0.652, 0.729, 0.0978], ["Hf", 0.7814, 0.0799, 0.9248], ["Hf", 0.0717, 0.466, 0.792], ["O", 0.4547, 0.6946, 0.8986], ["O", 0.1328, 0.6602, 0.5056], ["O", 0.327, 0.6479, 0.7097], ["O", 0.9481, 0.3422, 0.7021], ["O", 0.7589, 0.5942, 0.2922], ["O", 0.3102, 0.9336, 0.6534], ["Hf", 0.1956, 0.1094, 0.3109], ["O", 0.442, 0.1759, 0.0322], ["Sr", 0.012, 0.314, 0.5014], ["O", 0.5067, 0.1009, 0.5573], ["Hf", 0.885, 0.9763, 0.6148], ["O", 0.2734, 0.1262, 0.4784], ["Hf", 0.2764, 0.5684, 0.5677], ["Hf", 0.3491, 0.8102, 0.7829], ["Hf", 0.4377, 0.0901, 0.3973], ["Sr", 0.3355, 0.5375, 0.9572], ["O", 0.3985, 0.4265, 0.6117], ["Hf", 0.8323, 0.747, 0.3487], ["O", 0.6393, 0.3925, 0.5652], ["O", 0.8999, 0.2203, 0.9366], ["Sr", 0.9121, 0.0523, 0.3131], ["Hf", 0.5392, 0.0187, 0.7026], ["Hf", 0.4943, 0.4151, 0.4682], ["Hf", 0.825, 0.6133, 0.8231], ["O", 0.2218, 0.6322, 0.1923], ["O", 0.1662, 0.4471, 0.6408], ["O", 0.2009, 0.0707, 0.1349], ["O", 0.1078, 0.1352, 0.6567], ["O", 0.4775, 0.9217, 0.8424], ["O", 0.5306, 0.8274, 0.6386], ["O", 0.7611, 0.2206, 0.2765], ["O", 0.6785, 0.7414, 0.8241], ["O", 0.2217, 0.8402, 0.8794], ["O", 0.4663, 0.8922, 0.0908], ["O", 0.5309, 0.9231, 0.4018], ["Hf", 0.9888, 0.7144, 0.5756], ["Hf", 0.7004, 0.7834, 0.6482], ["O", 0.3301, 0.4786, 0.4031], ["O", 0.3343, 0.9669, 0.2958], ["Sr", 0.0396, 0.5744, 0.0873], ["O", 0.5456, 0.5889, 0.5123], ["O", 0.8989, 0.0464, 0.7821], ["O", 0.9284, 0.4793, 0.9093], ["O", 0.6528, 0.1058, 0.8044], ["Sr", 0.0816, 0.2503, 0.0761], ["O", 0.8961, 0.6234, 0.4673], ["O", 0.9041, 0.8607, 0.4644], ["O", 0.5232, 0.7181, 0.2941], ["O", 0.6175, 0.4517, 0.3328], ["O", 0.3409, 0.7224, 0.4783], ["O", 0.0534, 0.2103, 0.3047], ["O", 0.0524, 0.8879, 0.634], ["O", 0.6944, 0.4392, 0.1187], ["O", 0.5282, 0.0622, 0.2307], ["O", 0.4714, 0.3877, 0.8727], ["O", 0.9114, 0.3917, 0.1317], ["Hf", 0.5632, 0.8113, 0.9506], ["Hf", 0.818, 0.8317, 0.0791], ["O", 0.3418, 0.1932, 0.2625], ["O", 0.8826, 0.7202, 0.9553], ["O", 0.7457, 0.5969, 0.6561], ["O", 0.7125, 0.9684, 0.6236], ["Hf", 0.5267, 0.2252, 0.895], ["O", 0.9788, 0.6096, 0.7204], ["Hf", 0.7249, 0.5362, 0.4896], ["Hf", 0.1775, 0.9954, 0.571], ["Sr", 0.2161, 0.7888, 0.3286], ["Hf", 0.2993, 0.4838, 0.2306], ["O", 0.4527, 0.5008, 0.1556], ["O", 0.7439, 0.8858, 0.2498], ["O", 0.6871, 0.2313, 0.9882], ["O", 0.5114, 0.2533, 0.3953], ["Hf", 0.9986, 0.2038, 0.7831], ["O", 0.863, 0.8018, 0.6969], ["O", 0.1455, 0.56, 0.9042], ["Sr", 0.547, 0.5293, 0.7405], ["Hf", 0.802, 0.3784, 0.9851], ["O", 0.9294, 0.7553, 0.2016]]}, "run_times": ["r²SCAN and HSE06 on the channel's crystal in our DFT code (8 atoms): 40 s on 16 vCPUs (AMD EPYC).", "melt, quench and vibrations of the glass with PET-MAD, 6 runs (100 atoms): 2,120 to 2,501 s each on 4 vCPUs (AMD EPYC).", "r²SCAN relaxation of the glass in our DFT code, 6 runs (100 atoms): 233 to 700 s each on 16 vCPUs (AMD EPYC, Intel Xeon).", "levels of the glass in our DFT code, once with HSE06 and twice with dielectric-dependent PBE0, 6 runs (100 atoms): 541 to 2,048 s each on 16 vCPUs (AMD EPYC, Intel Xeon).", "melt and quench of the insulator on the channel with PET-MAD, 10 runs (220 atoms): 508 to 1,295 s each on 16 vCPUs (AMD EPYC, Intel Xeon).", "r²SCAN relaxation of the stack in our DFT code, 10 runs (220 atoms): 274 to 540 s each on 16 vCPUs (AMD EPYC, Intel Xeon)."]}